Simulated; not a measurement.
{"reaction": "TiI4 + NH3 → TiI3(NH2) + HI", "what": "Exchange of I in titanium tetraiodide with NH3, in the gas", "ligands": {"NH2": "amido"}, "about": "Each species is calculated as one uncharged molecule in vacuum, in its lowest form found, whatever its form in a real solid, liquid or vapour. Molecules are chosen to fill series, and some have never been made.", "series": ["Exchange of I in MI4 with NH3, in the gas", "Exchange of X in TiX4 with NH3, in the gas", "Exchange of I in TiI4 with a co-reactant, in the gas"], "method": {"program": "The DFT code, in Gaussian basis sets, with all electrons and scalar relativity (X2C).", "structures": "Shapes, conformers and spins were searched with the learned potential OrbMol-v2. The lowest few of each spin were then relaxed in PBE0-D3(BJ), which also gave the harmonic vibrations. That used x2c-TZVPPall on C and H, and the energies' basis on other atoms.", "energies": "Single points on those structures, each with a search for lower electronic states, in x2c-TZVPPall (quadruple zeta from K on) with added diffuse functions, and with no counterpoise correction. Open shells are unrestricted, and so is a singlet where that lowers it. Each species has the spin that is lowest in ωB97M-V, which is the main method. ωB97M(2) is a double hybrid.", "CCSD(T)": "On restricted Hartree–Fock orbitals, in x2c-TZVPPall, plus MP2's change on going to x2c-QZVPPall with added diffuse functions. Hf to Hg instead have cc-pwCVTZ-PP and cc-pwCVQZ-PP, with core potentials. The valence is correlated, with any shells just under it, and the rest is frozen. It isn't extrapolated to a complete basis.", "thermal_terms": "An ideal gas at 1 bar, of rigid rotors with PBE0-D3(BJ)'s unscaled harmonic vibrations. The entropy of modes under about 100 cm⁻¹ is damped by Grimme's formula. Only one conformer counts, so entropies and free energies of floppy molecules are rough. All the methods share these terms, and the spin–orbit shift.", "charges_and_bond_orders": "Intrinsic charges and spin populations come from the DFT code's own form of intrinsic atomic orbitals, and bond orders are Wiberg–Mayer indices in similar orbitals.", "spin_orbit_coupling": "Its shift is that of self-consistent two-component PBE0, in a triple-zeta basis with spin–orbit core potentials on heavy atoms. A light degenerate radical has its first-order lowering instead, and a free F, Cl or Br atom has its hydride's shift plus that lowering (an atom's from the DFT code's built-in PBE atom)."}, "check_against_measurements": "This reaction counts as unchecked, as the check had too few cases like it. On 30 measured exchange enthalpies (nearly all the mean, per ligand, of replacing all of a centre's halides, methyls or hydrides with HF or water), ωB97M-V is off by a mean of 5 kJ/mol (11%), and passes the marks that were set beforehand.", "check_of_the_search": "Of 139 random reactions that were searched again, with 2.5 times the effort and other random starts, 0 of 263 species and 2 of 32 saddles came out over 4 kJ/mol lower. The largest fall in a barrier was 41 kJ/mol (13%). The reaction enthalpies moved by a mean of 0.1 kJ/mol (0.04%). That leaves out 1 whose repeat hadn't ended.", "products_less_reactants": {"enthalpy_at_298_K_kJ_per_mol": {"ωB97M-V": 43.1, "PBE0-D3(BJ)": 59.3, "r²SCAN-D4": 59.3, "ωB97M(2)": 76.0, "CCSD(T)": 58.4}, "agreement": "The 5 values agree on its sign. They span 33 kJ/mol, or 76% of ωB97M-V's.", "its_parts_kJ_per_mol": {"ωB97M-V electronic energy": 56.3, "spin–orbit shift": 1.4, "PBE0-D3(BJ) zero-point energy": -14.9, "heating to 298 K": 0.4}, "PBE0-D3(BJ)_entropy_at_298_K_J_per_mol_K": 32, "ωB97M-V_Gibbs_energy_at_1_bar_kJ_per_mol": {"298 K": 34, "500 K": 26, "700 K": 17}, "D3(BJ)_dispersion's_part_of_PBE0's_value_kJ_per_mol": 4.5}, "barrier": {"path": "One step, in the reactant's spin, in which one molecule of the co-reactant binds to the centre, and passes a hydrogen to the leaving ligand's donor atom. No other mechanism was searched, and one may be faster. Any complex of the two reactants isn't calculated here. Where a Lewis acid meets a base such as NH3 or H2O, the barrier from their complex can be higher by 100 kJ/mol or more.", "search": "It's the lowest found in 16 tries with the learned potential OrbMol-v2, refined in PBE0-D3(BJ). It was followed downhill to both sides in PBE0-D3(BJ) too.", "check_against_measurements": "This kind of step is unchecked, as the check had no such case. A check on 9 measured activation energies (of β-hydride elimination from alkyls of B, Al and Ga, and of the decay of SiH4, Si2H6 and GeH4) missed its marks, as only 5 gave a saddle in PBE0. With ωB97M-V added for such saddles, 9 of the same cases give one, and ωB97M-V is off by a mean of 10 kJ/mol (6.3%), and most on Si2H6, whose saddle lies under its products. Its changes between like molecules are 83% off, and too few are clear for a verdict.", "from_the_separate_reactants_to_the_saddle_without_tunnelling": {"enthalpy_at_298_K_kJ_per_mol": {"ωB97M-V": 65.1, "PBE0-D3(BJ)": 53.9, "r²SCAN-D4": 49.8, "ωB97M(2)": 84.5, "CCSD(T)": 67.6}, "agreement": "The 5 values agree on its sign. They span 35 kJ/mol, or 53% of ωB97M-V's.", "its_parts_kJ_per_mol": {"ωB97M-V electronic energy": 78.6, "spin–orbit shift": 0.8, "PBE0-D3(BJ) zero-point energy": -10.5, "heating to 298 K": -3.9}, "PBE0-D3(BJ)_entropy_at_298_K_J_per_mol_K": -124, "ωB97M-V_Gibbs_energy_at_1_bar_kJ_per_mol": {"298 K": 102, "500 K": 128, "700 K": 153}, "D3(BJ)_dispersion's_part_of_PBE0's_value_kJ_per_mol": -8.9}, "saddle_in_PBE0-D3(BJ)": {"imaginary_wavenumber_cm⁻¹": 578, "breaking": [{"bond": "N–H", "length_Å": 1.398, "order": 0.35}, {"bond": "Ti–I", "length_Å": 4.359, "order": 0.0}], "forming": [{"bond": "I–H", "length_Å": 1.809, "order": 0.61}, {"bond": "Ti–N", "length_Å": 1.928, "order": 0.87}], "moving_hydrogen's_intrinsic_charge_e": 0.15, "centre's_intrinsic_charge_e": 1.01, "atoms_Å": "Ti 0.000 0.000 0.000; I -0.269 -4.177 1.216; I -0.162 1.816 -1.764; I 2.351 -0.221 0.882; I -1.737 0.308 1.801; N -0.403 -1.700 -0.814; H -0.330 -2.744 0.113; H 0.246 -2.040 -1.519; H -1.349 -1.833 -1.162"}}, "rates": {"method": "Transition-state theory for this one path, with no tunnelling or recrossing, for a free precursor molecule in 100 Pa of the co-reactant. It's capped where the step or its reverse would outrun the collisions of hard spheres 5 Å across. Where the two bind by over about 90 kJ/mol, most of the precursor can be held as their complex, and reacts more slowly than this. It's the forward rate alone, in the high-pressure limit, so a small molecule at a reactor's pressure can be far slower, and a surface far faster. The rates aren't checked against measurements, and an error of 10 kJ/mol changes one 8-fold at 300 °C. The methods share their entropies, whose error can be tenfold too, and isn't in the spread.", "200 °C": {"log10_of_the_rate_per_s": {"ωB97M-V": -3.8, "PBE0-D3(BJ)": -2.5, "r²SCAN-D4": -2.1, "ωB97M(2)": -5.9, "CCSD(T)": -4.0}, "spread_across_methods_in_powers_of_ten": 3.8, "in_ωB97M-V": {"set_by": "the saddle", "ΔH_kJ_per_mol": 66, "log10_of_the_prefactor_of_exp(−ΔH/RT)_per_s": 3.6}}, "300 °C": {"log10_of_the_rate_per_s": {"ωB97M-V": -2.4, "PBE0-D3(BJ)": -1.4, "r²SCAN-D4": -1.0, "ωB97M(2)": -4.2, "CCSD(T)": -2.7}, "spread_across_methods_in_powers_of_ten": 3.2, "in_ωB97M-V": {"set_by": "the saddle", "ΔH_kJ_per_mol": 67, "log10_of_the_prefactor_of_exp(−ΔH/RT)_per_s": 3.7}}, "400 °C": {"log10_of_the_rate_per_s": {"ωB97M-V": -1.5, "PBE0-D3(BJ)": -0.6, "r²SCAN-D4": -0.3, "ωB97M(2)": -3.0, "CCSD(T)": -1.7}, "spread_across_methods_in_powers_of_ten": 2.7, "in_ωB97M-V": {"set_by": "the saddle", "ΔH_kJ_per_mol": 69, "log10_of_the_prefactor_of_exp(−ΔH/RT)_per_s": 3.9}}}, "species": [{"species": "TiI4", "name": "titanium tetraiodide", "formula": "I4Ti", "spin": "singlet", "starts_relaxed": {"by the learned potential": 16, "by DFT, until clearly higher": 3}, "in_PBE0-D3(BJ)": {"bonds_to_the_centre": [{"ligand": "I", "count": 4, "distances_Å": {"Ti–I": 2.528}, "bond_order": 1.17, "relaxed_force_constant_N_per_m": 177, "ligand's_intrinsic_charge_e": -0.21}], "angles_degrees": {"I–Ti–I": [109, 110]}, "centre's_charge_e": {"intrinsic": 0.85, "Bader": 1.71}, "dipole_moment_D": 0.0, "highest_filled_level_eV": -7.77, "orbital_gap_eV": 4.16, "zero_point_energy_kJ_per_mol": 8.7, "entropy_at_298_K_J_per_mol_K": 411, "strongest_harmonic_infrared_bands_[cm⁻¹,km/mol]": [[335, 206]], "atoms_Å": "Ti 0.000 0.000 0.000; I 0.604 -2.451 0.136; I 0.105 0.761 -2.408; I 1.634 1.349 1.380; I -2.341 0.344 0.891"}}, {"species": "NH3", "name": "ammonia", "formula": "H3N", "smiles": "N", "spin": "singlet"}, {"species": "TiI3(NH2)", "name": "amidotriiodotitanium", "formula": "H2I3NTi", "spin": "singlet", "starts_relaxed": {"by the learned potential": 24, "by DFT, until clearly higher": 3}, "in_PBE0-D3(BJ)": {"bonds_to_the_centre": [{"ligand": "I", "count": 2, "distances_Å": {"Ti–I": 2.549}, "bond_order": 1.1, "relaxed_force_constant_N_per_m": 157, "ligand's_intrinsic_charge_e": -0.27}, {"ligand": "I", "count": 1, "distances_Å": {"Ti–I": 2.561}, "bond_order": 1.05, "relaxed_force_constant_N_per_m": 163, "ligand's_intrinsic_charge_e": -0.29}, {"ligand": "NH2", "count": 1, "distances_Å": {"Ti–N": 1.835}, "bond_order": 1.23, "relaxed_force_constant_N_per_m": 385, "ligand's_intrinsic_charge_e": -0.19}], "angles_degrees": {"I–Ti–I": [110, 113], "I–Ti–N": [108, 109]}, "centre's_charge_e": {"intrinsic": 1.03, "Bader": 1.86}, "dipole_moment_D": 2.66, "highest_filled_level_eV": -7.49, "orbital_gap_eV": 4.25, "zero_point_energy_kJ_per_mol": 70.4, "entropy_at_298_K_J_per_mol_K": 428, "strongest_harmonic_infrared_bands_[cm⁻¹,km/mol]": [[325, 94], [459, 183], [742, 102], [1497, 74], [3550, 134]], "atoms_Å": "Ti 0.000 0.000 0.000; I 0.464 -2.426 -0.633; I -0.884 1.389 -1.946; I 2.131 1.076 0.927; N -1.285 -0.005 1.310; H -1.412 -0.749 1.984; H -1.929 0.756 1.481"}}, {"species": "HI", "name": "hydrogen iodide", "formula": "HI", "smiles": "I", "spin": "singlet"}], "run_times": ["search over shapes, conformers and spins, with the learned potential OrbMol-v2, 4 runs (2 to 7 atoms): 10 to 44 s each on 4 vCPUs (AMD EPYC).", "PBE0-D3(BJ) relaxations and vibrations, in the DFT code, 2 runs (5 to 7 atoms): 496 to 760 s each on 8 vCPUs (AMD EPYC).", "single points in four functionals, with PBE0's charges and bond orders, in the DFT code, 3 runs (5 to 9 atoms): 117 to 437 s each on 8 vCPUs (AMD EPYC).", "PBE0-D3(BJ) relaxations and vibrations, in the DFT code, 2 runs (2 to 4 atoms): 7 to 9 s each on 4 vCPUs (AMD EPYC).", "single points in four functionals, with PBE0's charges and bond orders, in the DFT code, 2 runs (2 to 4 atoms): 8 to 15 s each on 4 vCPUs (AMD EPYC).", "PBE0 single points without and with spin–orbit coupling, in the DFT code, 4 runs (2 to 7 atoms): 3 to 20 s each on 4 vCPUs (AMD EPYC).", "CCSD(T) in a triple-zeta basis, and MP2 in a quadruple-zeta one, in the DFT code, 2 runs (5 to 7 atoms): 76 to 105 s each on 16 vCPUs (AMD EPYC).", "CCSD(T) in a triple-zeta basis, and MP2 in a quadruple-zeta one, in the DFT code, 2 runs (2 to 4 atoms): 3 s each on 4 vCPUs (AMD EPYC).", "search for the saddle point, with the learned potential OrbMol-v2 (9 atoms): 71 s on 4 vCPUs (AMD EPYC).", "PBE0-D3(BJ) saddle search and vibrations, in the DFT code (9 atoms): 1,661 s on 8 vCPUs (AMD EPYC).", "PBE0 single points without and with spin–orbit coupling, in the DFT code (9 atoms): 49 s on 8 vCPUs (AMD EPYC).", "CCSD(T) in a triple-zeta basis, and MP2 in a quadruple-zeta one, in the DFT code (9 atoms): 196 s on 32 vCPUs (AMD EPYC)."]}